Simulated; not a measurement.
{"formula": "Na2PaCl6", "space_group": "P4_2/mnm", "property": "Bader charges", "method": {"name": "r²SCAN+rVV10, with Bader's analysis of the density", "program": "our DFT code", "known_error": "In our tests on over 100 crystals, our DFT code's and VASP's mean charges of an element differed by 0.01 e in the median, and by about 0.3 e at most, in perchlorates, where our DFT code's match a calculation with all the electrons."}, "notes": ["A Bader charge is not an oxidation state: in a salt it's usually smaller, and in an alloy it also counts how the atoms share the space.", "Our own script averages the atoms' charges, and gives any maximum of the density on a bond between two like atoms of a non-metal or metalloid to those atoms.", "The values leave out spin–orbit coupling.", "The remaining notes are on the crystal's structure and ground state.", "Few compounds of Pa have been made, so a missing competing phase is likelier than usual.", "A partly filled 5f shell has several states in r²SCAN, and a calculation can end in one that is up to 0.1 eV per atom above the lowest, with another gap and another ranking of the magnetic orders.", "r²SCAN puts the filled 5f levels of protactinium too high and the empty ones too low, so the real gap may be much wider than r²SCAN's, as it was by 1.5 to 2 eV in our tests of three dioxides.", "With spin–orbit coupling a gap in r²SCAN+rVV10 is usually too narrow, so it needn't be nearer the real one than the gap without.", "r²SCAN+rVV10 can choose the wrong magnetic order, or give one to a crystal that really has none."], "caution": "The crystal's structure or ground state is in some doubt; see the notes after the results.", "structure": {"cell": {"a": 6.412, "c": 12.277}, "sites": [["Na", "4e", 0, 0, 0.334], ["Pa", "2a", 0, 0, 0], ["Cl", "4f", 0.2926, 0.2926, 0], ["Cl", "8j", 0.3029, 0.3029, 0.3402]], "relaxed_in": "r²SCAN+rVV10", "starting_structure": "a calculated one from the Open Quantum Materials Database"}, "values": {"mean_charges_e": {"Na": 0.89, "Pa": 2.52, "Cl": -0.72}, "mean_basin_volumes_Å3": {"Na": 9.1, "Pa": 19.7, "Cl": 35.5}}, "ground_state": {"method": "r²SCAN+rVV10", "program": "our DFT code", "energy_above_hull_meV_per_atom": 0, "magnetic_order": "ferromagnetic", "kind_of_order_is_decided_in_this_method": false}, "notes_on_the_results": {"notes": ["The remaining notes are on the crystal's structure and ground state.", "The ground state's moments on protactinium are the spins alone, without the orbital moments that spin–orbit coupling brings. The real moments on protactinium, and their order, may be quite different, or they may vanish.", "The magnetic order is undecided, since the lowest states are too close to rank with confidence."]}, "run_times": {"this_property": ["Our DFT code, r²SCAN+rVV10 single point with Bader charges (18 atoms, 96 k-points, spin-polarised): 24 s on 16 vCPUs (AMD EPYC)."]}}